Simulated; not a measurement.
{"formula": "Ba3ZnRu2O9", "space_group": "P6_3/mmc", "property": "lattice thermal conductivity", "of": {"temperature_K": 600}, "method": {"name": "the phonons' Boltzmann equation with three-phonon, four-phonon and isotope scattering but none by spins, and wave-like tunnelling between branches, on forces from r²SCAN", "program": "The DFT code, phono3py 4.13 and FourPhonon 1.3, with our own scripts for the force constants", "known_error": "In our test of r²SCAN near 300 K on 7 crystals with such strongly damped phonons, it was typically a factor of 1.4 from the measured value, and mostly too low. None of those was a metal or a magnet, or held hydrogen."}, "notes": ["The crystal is taken as perfectly ordered, and any mixing of its elements on one kind of site, as in a solid solution, would usually lower the conductivity, and greatly if their masses differ widely.", "The conductivity is a mean over directions, for the perfect lattice as it is at 0 K, whether or not that survives to this temperature.", "The force constants were fitted to the forces in 44 randomly displaced supercells, with Born charges found by perturbation theory with PBEsol+U, on the crystal as relaxed in that, with a U of 3.5 eV on Ru.", "The forces are those of the antiferromagnetic state that was calculated, at 0 K. Heat that the spins carry is left out, and so is their scattering of phonons. That scattering would lower the lattice's part, above all where the spins are disordered. In our test at 300 K, MnF₂, MnO and MnTe, and NiO and Fe₂O₃ with a U, came out at 0.7 to 1.4 times their measured conductivities, but Cr₂O₃ at 3.4 times.", "The strongest bonds set the cubic forces' share, which says little of a loosely held atom.", "The carriers' medians are weighted by the heat that each mode carries, and that of the free path needn't be the product of the other two. These medians follow whichever modes still carry the heat, so more scattering can raise them.", "Branches are counted from the lowest at each wavevector.", "The phonons' mesh has 147 wavevectors, and a listed mode's share of the heat is that of all its equivalent wavevectors together. The modes nearest Γ also stand for the longer waves that the mesh misses, so their shares, and those of the lowest frequencies, depend on the mesh. The four-phonon rates are sampled at random, so the lifetime and share of a mode that is scattered mostly that way can be far off.", "Tunnelling between branches is in the conductivity, and is left out of the shares of the heat and of the medians.", "The grains' walls are taken to scatter every phonon. The values by axis within one grain have the bulk crystal's tunnelling.", "An element's sites are numbered in the order in which the structure lists them.", "The heat capacity and the diffusivity too are the vibrations' alone.", "Wavevectors q are in the reciprocal axes of the conventional cell.", "The remaining notes are on the crystal's structure and ground state.", "r²SCAN can choose the wrong magnetic order, or give one to a crystal that really has none."], "caution": "Some of these results are doubtful; see the notes after them.", "structure": {"cell": {"a": 5.779, "c": 14.187}, "sites": [["Ba", "2b", 0, 0, 0.25], ["Ba", "4f", "1/3", "2/3", 0.0898], ["Zn", "2a", 0, 0, 0], ["Ru", "4f", "1/3", "2/3", 0.654], ["O", "6h", 0.5164, 0.0328, 0.25], ["O", "12k", 0.1716, 0.3432, 0.5838]], "relaxed_in": "r²SCAN", "starting_structure": "a calculated one from the Materials Project"}, "values": {"conductivity_W_per_m_K": 1.7, "conductivity_by_axis_W_per_m_K": {"a": 1.7, "b": 1.7, "c": 1.8}, "isotopically_pure_conductivity_W_per_m_K": 1.7, "conductivity_in_100_nm_grains_W_per_m_K": 1.5, "conductivity_by_axis_within_one_100_nm_grain_W_per_m_K": {"a": 1.5, "b": 1.5, "c": 1.6}, "frequency_below_which_heat_is_carried_in_100_nm_grains_cm-1": {"50%": 62, "90%": 342}, "percent_of_heat_by_the_lowest_three_branches_in_100_nm_grains": 45, "lattice_thermal_diffusivity_mm2_per_s": 0.59, "isochoric_heat_capacity_MJ_per_m3_K": 2.86, "heat_carriers": {"median_free_path_nm": 7.9, "median_speed_km_per_s": 2.6, "median_lifetime_ps": 3.0, "percent_of_heat_capacity_that_carries_half_the_heat": 0.8}, "frequency_below_which_heat_is_carried_cm-1": {"50%": 60, "90%": 300}, "percent_of_heat_by_frequency_cm-1": {"0 to 100": 73, "100 to 200": 14, "200 to 300": 3, "300 to 400": 2, "400 to 500": 3, "500 to 600": 3, "over 600": 2}, "percent_of_heat_by_branch": {"1": 14, "2": 19, "3": 14, "4": 5, "5": 13, "6": 1, "7 to 90": 34}, "modes_that_carry_the_most_heat": [{"branch": 3, "at": "q = (1/7, 0, 0)", "equivalent_wavevectors": 6, "frequency_cm-1": 52, "speed_km_per_s": 5.2, "lifetime_ps": 5.8, "percent_of_heat": 10.2}, {"branch": 5, "at": "q = (1/7, 0, 1/3)", "equivalent_wavevectors": 12, "frequency_cm-1": 62, "speed_km_per_s": 4.6, "lifetime_ps": 3.2, "percent_of_heat": 7.5}, {"branch": 2, "at": "q = (1/7, 0, 1/3)", "equivalent_wavevectors": 12, "frequency_cm-1": 38, "speed_km_per_s": 2.9, "lifetime_ps": 7.9, "percent_of_heat": 7.3}, {"branch": 5, "at": "q = (0, 0, 1/3)", "equivalent_wavevectors": 2, "frequency_cm-1": 44, "speed_km_per_s": 5.3, "lifetime_ps": 9.7, "percent_of_heat": 5.6}, {"branch": 2, "at": "q = (1/7, 0, 0)", "equivalent_wavevectors": 6, "frequency_cm-1": 28, "speed_km_per_s": 2.8, "lifetime_ps": 7.6, "percent_of_heat": 4.0}, {"branch": 1, "at": "q = (1/7, 0, 1/3)", "equivalent_wavevectors": 12, "frequency_cm-1": 34, "speed_km_per_s": 2.7, "lifetime_ps": 4.7, "percent_of_heat": 3.8}, {"branch": 1, "at": "q = (1/7, 0, 0)", "equivalent_wavevectors": 6, "frequency_cm-1": 23, "speed_km_per_s": 2.4, "lifetime_ps": 7.6, "percent_of_heat": 2.8}, {"branch": 4, "at": "q = (1/7, 0, 1/3)", "equivalent_wavevectors": 12, "frequency_cm-1": 54, "speed_km_per_s": 2.6, "lifetime_ps": 3.6, "percent_of_heat": 1.9}], "heat_capacity_weighted_anharmonic_linewidth_percent_of_frequency": 5.3, "cubic_forces_at_classical_thermal_displacements_percent_of_harmonic": 24, "four_phonon_percent_of_heat_carrying_phonons_scattering": 15, "tunnelling_percent_of_conductivity": 30}, "ground_state": {"method": "r²SCAN", "program": "dft", "energy_above_hull_meV_per_atom": 0, "magnetic_order": "antiferromagnetic"}, "notes_on_the_results": {"notes": ["The conductivity would be 14% higher without four-phonon scattering, and unchanged in the relaxation-time approximation.", "Our own correction for the longest sound waves, which phono3py's mesh samples poorly, gives 12% of the conductivity.", "Tunnelling isn't calculated again for the mean values without four-phonon scattering, with one isotope of each element and in grains, but is held at 0.50 W/(m K).", "By the fitted force constants, the lowest optical mode at Γ is 57 cm⁻¹, moving the atoms mostly perpendicular to c, with 61% of its kinetic energy on Ba (34% on Ba1 and 27% on Ba2), 23% on Ru and 16% on O (10% on O2); and the lowest mode of the waves that double the cell, at A, is 30 cm⁻¹, moving the atoms mostly perpendicular to c, with 52% of its kinetic energy on Ba (35% on Ba2 and 16% on Ba1), 23% on Ru and 18% on O (12% on O2). Under 40 cm⁻¹ the fit can be off by tens of cm⁻¹, and can hide a weak instability.", "At 600 K its phonons are strongly damped. Heat then also shifts their frequencies, which is left out, and can change the value by a third or more.", "A separate calculation of its harmonic spectrum, by frozen waves, found no imaginary mode at its own wavevectors.", "The remaining notes are on the crystal's structure and ground state.", "Against the structure on which the magnetic orders were first compared, the lowest one's relaxation strains the crystal by up to 1.9% and shifts atoms by up to 0.11 Å.", "Without a U, the gap in r²SCAN of a compound with moments on an open d shell can be several times too narrow.", "The ground state leaves out spin–orbit coupling, which is strong on Ru, and can change or remove the moments, and with them the order and any gap."]}, "run_times": {"this_property": ["Drawing of randomly displaced supercells: 3 s on 4 vCPUs (AMD EPYC).", "r²SCAN single point, 48 runs (spin-polarised): from 35 s (120 atoms, 3 k-points) to 2.7 min (150 atoms, 8 k-points) on 16 vCPUs, summing to 64 min.", "PBEsol+U single point (30 atoms, 32 k-points, spin-polarised): 29 s on 4 vCPUs (AMD EPYC).", "PBEsol+U single point (30 atoms, 147 k-points, spin-polarised): 27 s on 16 vCPUs (AMD EPYC).", "PBEsol+U relaxation (30 atoms, 32 k-points, spin-polarised, 7 steps): 22 s on 16 vCPUs (AMD EPYC).", "PBEsol+U single point with band energies, 3 runs (30 atoms, 147 k-points, spin-polarised): from 25 s (bands at 10 k-points) to 53 s (bands at 41 k-points) on 16 vCPUs (AMD EPYC), summing to 1.8 min.", "PBEsol+U DFPT permittivity and Born charges with their ground state (30 atoms, 108 k-points, 144-point k-mesh for the field's response in a reduced basis, spin-polarised): 9.1 min on 16 vCPUs (AMD EPYC).", "phono3py and FourPhonon, phonon Boltzmann transport with three-phonon scattering and randomly sampled four-phonon processes, after a fit of force constants to given forces (30 atoms, 147 three-phonon q-points): 3.4 min on 16 vCPUs (AMD EPYC).", "Together these used 21 vCPU-hours."]}}